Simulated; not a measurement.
{"formula": "CaScPt2Ga", "space_group": "I-4m2", "property": "plasma frequency and Fermi velocity", "method": {"name": "r²SCAN", "program": "The DFT code and BoltzTraP2 26.3.1", "known_error": "In our tests on 28 metals, its plasma frequencies missed the measured ones by 13% in the median and were mostly too high, most of all in the magnets Fe and FeSn, at 1.7 and 2.6 times the measured."}, "notes": ["BoltzTraP2 interpolated the bands from 187 irreducible k-points. The sums over the Fermi surface are at 300 K, without spin–orbit coupling. The plasma frequency is Drude's, unscreened. All electrons are taken to have one mean free path λ, which isn't calculated. Correlations that make electrons heavier are left out."], "structure": {"cell": {"a": 4.129, "c": 11.876}, "sites": [["Ca", "2a", 0, 0, 0], ["Sc", "2c", 0, 0.5, 0.25], ["Pt", "4e", 0, 0, 0.3891], ["Ga", "2d", 0, 0.5, 0.75]], "relaxed_in": "r²SCAN", "starting_structure": "a calculated one from the Alexandria database"}, "values": {"plasma_frequency_eV": 4.07, "rms_fermi_velocity_1e5_m_per_s": 5.18, "resistivity_times_mean_free_path_1e-16_ohm_m2": 16.0, "lowest_plasma_frequency_eV": 3.94, "highest_plasma_frequency_eV": 4.13, "resistivity_times_mean_free_path_along_best_axis_1e-16_ohm_m2": 15.4, "resistivity_times_mean_free_path_along_worst_axis_1e-16_ohm_m2": 17.5}, "ground_state": {"method": "r²SCAN", "program": "dft", "energy_above_hull_meV_per_atom": 69, "magnetic_order": "none"}, "notes_on_the_results": {"notes": ["The plasma frequency is 4.13 eV in the ab plane and 3.94 along c, with a root mean square of 4.07. On their own k-mesh, these sums have 0.48 states per eV and atom at the Fermi level.", "The resistivity times λ is 15.4 × 10⁻¹⁶ Ω m² in the ab plane and 17.5 along c, with a harmonic mean of 16.0."]}, "run_times": {"this_property": ["r²SCAN single point with band energies, 3 runs (5 atoms, 512 k-points): from 18 s (bands at 87 k-points) to 33 s (bands at 320 k-points) on 4 vCPUs (AMD EPYC), summing to 74 s.", "BoltzTraP2, band interpolation and Boltzmann transport, 2 runs (5 atoms, 4 bands): 6 s (87 irreducible k-points) and 6 s (187 irreducible k-points) on 4 vCPUs (Intel Xeon).", "Together these used 5.7 vCPU-minutes."]}}